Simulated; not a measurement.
{"material": "amorphous SiO₂/largely crystalline HfO₂ with an oxide layer of 50% Mg and 50% Rb", "family": "dipole layers between amorphous silica and largely crystalline hafnia", "design": {"dopant": "Rb", "codopant": "Mg", "share": 50}, "added_cations_1e14_per_cm2": {"Mg": 3.63, "Rb": 3.63}, "method": "Learned potentials made this structure. NEP89 quenched the two films, and PET-MAD relaxed them, and then, with every mass set to 25 u, melted the middle of the stack at 5000 K, held it at 3200 K for 4.5 ps, cooled it to 1400 K in 9 ps and then to 100 K, and relaxed it. r²SCAN at 500 eV (PAW, Γ point, dipole correction) then relaxed it for up to 12 steps, towards 0.12 eV/Å. Atoms tagged 0 stayed where the potentials put them, and those tagged 2 moved as one body. The undoped stacks' and crystalline oxides' values were calculated beforehand in the DFT code, with the same PAW files. A threshold shift is the vacuum step of a blank, which is the same stack with a layer of HfO₂, less this stack's.", "check_against_measurements": "This method missed its check: for six elements, differences between mean shifts were 0.32 V off, where 0.25 was allowed and predicting no change gives 0.44. That supports a large change's direction, and not its size. The other quantities are unchecked. No measured shift was compared for Rb.", "limits": "There is no silicon channel, gate metal or fixed charge, and the layer was put at the interface by hand. The potentials have no explicit long-range electrostatics. PET-MAD's energies favour large dipoles more than r²SCAN's do, so it probably exaggerates differences between layers. The slab's free faces can set its gap. The melt's height is fixed by an assumed volume for each oxide, which the added thickness mostly repeats.", "note": "This is one small glass. Its step scatters from glass to glass by 0.6 to 1.2 V, depending on the layer, so only the mean of many is a prediction. A state's shares are as the DFT code divides it among the atoms, and another division would give other shares.", "zero_of_the_shifts": "The blank only adds HfO₂ to HfO₂, which should shift nothing, yet its vacuum step lies 0.26 ± 0.05 V from that of the stack with no layer, for an unknown cause. So the zero of these shifts is unsure by about that much, and those from the blank were mostly more negative than the measured ones.", "threshold_shift_of_all_cells_V": {"mean": -1.329, "standard_error": 0.092, "cells": 126, "mean_from_the_stack_with_no_layer": -1.071}, "r2SCAN": {"vacuum_step_hafnia_less_silica_eV": 0.293, "slab_gap_eV": 3.83, "highest_filled_state_shares": {"O": 0.96, "Si": 0.0, "Hf": 0.04, "Rb": 0.0, "Mg": 0.0}, "lowest_empty_state_shares": {"O": 0.68, "Si": 0.18, "Hf": 0.06, "Rb": 0.07, "Mg": 0.01}, "threshold_shift_V": -1.676, "largest_force_left_eV_per_angstrom": 0.576, "dopants": {"Mg": {"effective_coordination_number": 4.56, "oxygen_bond_angstrom": 2.047, "share_of_its_oxygens_on_Si": 0.28, "share_of_its_oxygens_on_Hf": 0.78}, "Rb": {"effective_coordination_number": 4.74, "oxygen_bond_angstrom": 2.84, "share_of_its_oxygens_on_Si": 0.56, "share_of_its_oxygens_on_Hf": 0.5}}, "Si_O_Si_bridges": 45, "oxygens_on_one_Si": 6, "O_O_bonds": 0}, "structure_from_the_learned_potentials": {"cell_angstrom": [10.5, 10.5, 29.0], "elements": "O O O O O O O O Si O Si O O O Si O Si O O Si O Si O O Si Si Si O O O Si O O O Si O Si O O O Si O O O O O O O O Si Si Si Si O Si O O O O Si O O Si O Si O Si O O O Si Si Hf O O Hf Hf O O O O Hf O O O O O Hf O Hf O O O O Hf O O Hf O Hf O Hf O O O O O O Hf O O O O Hf Hf Hf O Hf O O Hf O O O Hf O Hf O O O Hf Hf O O Hf O Hf O O O Hf O Hf O Rb Rb Rb O O O O Mg Rb O O Mg Mg Mg", "tags": "00101010110110110010100000011110010101010110100010100010111100111010101121212222121221211112112121121212221122221211212211212212212211211112121111111111111111", "positions_angstrom": [[5.346, 7.885, 5.734], [6.791, 5.822, 6.134], [8.513, 10.251, 10.551], [0.037, 2.566, 6.95], [6.454, 6.367, 12.29], [3.437, 4.273, 8.369], [8.934, 5.606, 12.31], [1.665, 0.792, 5.982], [3.704, 8.977, 11.385], [5.889, 0.193, 10.192], [1.586, 2.216, 6.744], [7.334, 4.991, 10.228], [10.152, 8.663, 11.446], [2.336, 8.826, 7.48], [7.433, 0.649, 9.778], [1.905, 3.223, 10.407], [7.77, 0.373, 6.582], [4.191, 5.452, 6.11], [7.973, 1.074, 12.817], [1.474, 7.513, 7.956], [7.15, 3.744, 12.576], [8.383, 5.905, 6.404], [7.542, 0.557, 8.178], [5.347, 9.317, 7.93], [9.937, 8.491, 6.194], [5.214, 8.133, 9.045], [2.143, 9.734, 6.119], [0.231, 3.735, 12.222], [4.966, 8.502, 12.299], [3.886, 8.353, 9.921], [8.972, 9.76, 12.072], [5.153, 6.782, 8.129], [8.458, 3.424, 8.269], [2.198, 2.112, 12.93], [2.932, 2.97, 9.184], [3.612, 0.106, 11.411], [5.375, 6.476, 6.532], [10.075, 8.265, 15.859], [8.534, 5.994, 8.029], [2.201, 8.602, 11.881], [9.028, 3.075, 6.771], [5.486, 1.861, 12.171], [9.915, 4.924, 9.977], [8.937, 9.77, 6.283], [0.874, 6.304, 11.785], [9.098, 7.178, 5.657], [3.725, 9.862, 5.678], [1.899, 6.135, 7.177], [7.48, 2.152, 10.445], [8.52, 4.809, 9.139], [6.428, 7.941, 11.771], [2.922, 4.879, 6.938], [5.168, 9.394, 6.302], [10.449, 7.977, 7.648], [10.422, 9.604, 15.072], [0.84, 8.941, 5.415], [6.418, 7.963, 10.139], [0.42, 1.076, 11.471], [9.683, 9.914, 13.592], [1.187, 2.456, 11.723], [6.382, 10.398, 5.868], [2.355, 1.893, 8.13], [0.95, 7.795, 11.11], [4.232, 2.278, 9.894], [7.122, 2.165, 12.05], [8.192, 1.866, 6.074], [4.775, 1.147, 10.895], [2.261, 3.598, 6.146], [1.418, 7.462, 9.587], [8.988, 4.465, 5.919], [10.301, 5.122, 11.54], [7.448, 5.163, 11.834], [3.968, 2.423, 23.16], [9.285, 0.492, 19.081], [2.679, 4.176, 23.53], [5.534, 7.618, 18.384], [1.302, 4.175, 22.06], [0.18, 9.425, 21.764], [7.96, 5.918, 21.57], [7.954, 9.42, 21.569], [3.904, 0.345, 15.717], [3.964, 9.423, 23.161], [9.684, 5.887, 17.823], [5.433, 5.924, 21.762], [5.119, 7.673, 23.581], [4.088, 4.126, 19.618], [2.706, 9.423, 21.578], [5.625, 4.112, 18.221], [3.191, 7.332, 15.427], [0.392, 4.344, 18.113], [9.903, 2.594, 17.841], [7.924, 7.672, 23.522], [6.884, 0.783, 19.922], [4.146, 7.621, 19.852], [1.302, 7.676, 22.062], [6.813, 7.645, 19.964], [2.674, 0.673, 23.532], [2.825, 9.303, 19.457], [1.556, 7.692, 19.94], [3.97, 5.923, 23.158], [1.494, 0.646, 19.843], [6.553, 4.175, 22.055], [4.094, 4.032, 15.91], [10.365, 7.676, 23.585], [5.12, 4.174, 23.583], [2.676, 7.676, 23.534], [1.505, 9.723, 14.578], [1.571, 4.185, 19.815], [9.213, 9.423, 23.153], [2.71, 5.927, 21.577], [0.182, 2.426, 21.764], [5.429, 9.425, 21.765], [7.151, 2.825, 17.736], [9.215, 2.424, 23.154], [2.893, 9.226, 16.076], [0.435, 0.835, 17.959], [5.116, 0.674, 23.585], [3.105, 2.252, 19.467], [7.923, 0.676, 23.518], [10.363, 0.674, 23.582], [2.991, 5.914, 19.554], [1.537, 9.442, 17.694], [7.926, 4.177, 23.531], [6.659, 9.366, 17.971], [6.546, 0.675, 22.053], [7.957, 2.432, 21.57], [8.024, 9.469, 19.486], [0.185, 5.926, 21.769], [10.367, 4.173, 23.584], [4.016, 0.447, 19.671], [1.3, 0.675, 22.06], [9.214, 5.922, 23.156], [4.334, 5.929, 17.835], [9.243, 7.917, 19.234], [6.549, 7.675, 22.052], [1.175, 4.484, 16.163], [2.879, 5.556, 16.292], [2.026, 2.147, 17.72], [4.071, 8.942, 17.743], [2.708, 2.421, 21.578], [8.304, 5.999, 19.364], [5.43, 2.425, 21.765], [8.267, 2.496, 19.313], [9.317, 4.23, 19.659], [8.609, 6.128, 15.364], [9.874, 2.695, 14.732], [6.699, 10.257, 14.981], [10.216, 0.382, 16.083], [4.652, 2.268, 18.011], [6.847, 5.989, 17.913], [6.773, 4.174, 19.897], [1.585, 0.158, 12.809], [3.961, 4.214, 12.971], [7.641, 8.757, 12.448], [1.794, 6.127, 17.952], [0.297, 7.618, 18.028], [5.552, 0.553, 18.467], [3.559, 2.18, 16.35]]}, "structure_after_r2SCAN": {"cell_angstrom": [10.5, 10.5, 29.0], "elements": "O O O O O O O O Si O Si O O O Si O Si O O Si O Si O O Si Si Si O O O Si O O O Si O Si O O O Si O O O O O O O O Si Si Si Si O Si O O O O Si O O Si O Si O Si O O O Si Si Hf O O Hf Hf O O O O Hf O O O O O Hf O Hf O O O O Hf O O Hf O Hf O Hf O O O O O O Hf O O O O Hf Hf Hf O Hf O O Hf O O O Hf O Hf O O O Hf Hf O O Hf O Hf O O O Hf O Hf O Rb Rb Rb O O O O Mg Rb O O Mg Mg Mg", "tags": "00101010110110110010100000011110010101010110100010100010111100111010101121212222121221211112112121121212221122221211212211212212212211211112121111111111111111", "positions_angstrom": [[5.346, 7.885, 5.734], [6.791, 5.822, 6.134], [8.576, 10.286, 10.584], [0.037, 2.566, 6.95], [6.384, 6.354, 12.241], [3.437, 4.273, 8.369], [8.914, 5.603, 12.25], [1.665, 0.792, 5.982], [3.666, 8.959, 11.386], [5.924, 0.166, 10.227], [1.586, 2.216, 6.744], [7.309, 5.02, 10.178], [10.135, 8.358, 11.192], [2.336, 8.826, 7.48], [7.454, 0.662, 9.806], [1.957, 3.338, 10.405], [7.77, 0.373, 6.582], [4.191, 5.452, 6.11], [7.918, 1.433, 13.058], [1.474, 7.513, 7.956], [6.971, 3.869, 12.521], [8.383, 5.905, 6.404], [7.542, 0.557, 8.178], [5.347, 9.317, 7.93], [9.937, 8.491, 6.194], [5.214, 8.133, 9.045], [2.143, 9.734, 6.119], [0.126, 3.634, 12.151], [4.94, 8.465, 12.269], [3.89, 8.425, 9.892], [9.041, 9.394, 11.871], [5.153, 6.782, 8.129], [8.458, 3.424, 8.269], [2.477, 2.695, 13.011], [2.932, 2.97, 9.184], [3.649, 0.092, 11.504], [5.375, 6.476, 6.532], [10.144, 8.272, 15.572], [8.534, 5.994, 8.029], [2.249, 8.393, 11.861], [9.028, 3.075, 6.771], [5.426, 1.917, 12.14], [9.915, 4.92, 9.951], [8.937, 9.77, 6.283], [0.943, 6.144, 11.779], [9.098, 7.178, 5.657], [3.725, 9.862, 5.678], [1.899, 6.135, 7.177], [7.473, 2.151, 10.486], [8.52, 4.809, 9.139], [6.357, 7.897, 11.71], [2.922, 4.879, 6.938], [5.168, 9.394, 6.302], [10.449, 7.977, 7.648], [10.34, 9.623, 14.76], [0.84, 8.941, 5.415], [6.423, 7.926, 10.092], [0.995, 1.053, 11.728], [9.507, 9.738, 13.35], [1.384, 2.589, 11.808], [6.382, 10.398, 5.868], [2.355, 1.893, 8.13], [1.051, 7.613, 11.08], [4.214, 2.193, 9.835], [7.051, 2.271, 12.096], [8.192, 1.866, 6.074], [4.788, 1.132, 10.892], [2.261, 3.598, 6.146], [1.505, 7.321, 9.554], [8.988, 4.465, 5.919], [10.282, 5.052, 11.522], [7.416, 5.202, 11.777], [3.829, 2.52, 22.615], [9.174, 0.585, 18.616], [2.54, 4.273, 22.985], [5.445, 7.731, 17.864], [1.163, 4.272, 21.515], [0.041, 9.522, 21.219], [7.821, 6.015, 21.024], [7.815, 9.517, 21.024], [3.582, 0.511, 14.882], [3.826, 9.52, 22.616], [9.515, 5.904, 17.247], [5.294, 6.021, 21.217], [4.98, 7.77, 23.036], [3.951, 4.211, 18.953], [2.567, 9.52, 21.032], [5.455, 4.168, 17.531], [3.111, 7.441, 14.95], [0.276, 4.425, 17.609], [9.787, 2.674, 17.37], [7.785, 7.769, 22.977], [6.745, 0.862, 19.358], [4.007, 7.778, 19.284], [1.162, 7.773, 21.517], [6.68, 7.72, 19.425], [2.534, 0.77, 22.987], [2.707, 9.432, 18.965], [1.436, 7.797, 19.386], [3.831, 6.02, 22.613], [1.366, 0.746, 19.332], [6.414, 4.272, 21.51], [4.192, 4.196, 15.619], [10.226, 7.773, 23.04], [4.982, 4.271, 23.038], [2.537, 7.773, 22.988], [1.384, 9.804, 14.269], [1.454, 4.308, 19.288], [9.074, 9.52, 22.608], [2.571, 6.024, 21.032], [0.044, 2.523, 21.219], [5.29, 9.522, 21.22], [7.064, 2.965, 17.119], [9.076, 2.521, 22.609], [2.842, 9.316, 15.625], [0.318, 0.926, 17.501], [4.977, 0.772, 23.04], [3.003, 2.348, 18.933], [7.784, 0.773, 22.973], [10.224, 0.771, 23.037], [2.859, 6.043, 19.02], [1.516, 9.601, 17.191], [7.787, 4.274, 22.986], [6.643, 9.4, 17.422], [6.407, 0.772, 21.508], [7.818, 2.529, 21.025], [7.956, 9.543, 18.964], [0.046, 6.023, 21.224], [10.228, 4.27, 23.039], [3.887, 0.568, 19.27], [1.161, 0.772, 21.515], [9.076, 6.019, 22.611], [4.184, 6.127, 17.331], [9.111, 7.954, 18.687], [6.41, 7.772, 21.507], [1.211, 4.473, 15.697], [2.798, 5.664, 15.821], [1.915, 2.215, 17.199], [4.107, 9.284, 17.234], [2.569, 2.518, 21.033], [8.141, 6.033, 18.817], [5.291, 2.522, 21.219], [8.1, 2.61, 18.778], [9.198, 4.314, 19.154], [8.198, 6.635, 14.988], [9.473, 2.944, 14.604], [6.713, 11.007, 15.134], [9.996, 0.416, 15.69], [4.554, 2.238, 17.425], [6.69, 6.099, 17.336], [6.639, 4.259, 19.302], [2.368, 0.72, 13.237], [4.07, 4.691, 12.619], [7.646, 8.6, 12.303], [1.652, 6.233, 17.418], [0.144, 7.653, 17.466], [5.351, 0.504, 18.017], [3.376, 2.337, 15.771]]}, "run_times": ["melt and quench of 2 cells with the learned potential PET-MAD, 64 runs (158 atoms): 4,064 to 5,571 s each on 4 vCPUs (AMD EPYC).", "r²SCAN relaxation, 126 runs (158 atoms): 115 to 1,168 s each on 16 vCPUs (AMD EPYC, Intel Xeon).", "HSE06 single point, 4 runs (158 atoms): 514 to 966 s each on 16 vCPUs (AMD EPYC, Intel Xeon)."]}